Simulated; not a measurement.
{"formula": "TlAuThTe3", "space_group": "Cmcm", "property": "relaxed structure and formation energy", "method": {"name": "r²SCAN+rVV10", "program": "our DFT code"}, "notes": ["A learned potential took the relaxation's first steps, and DFT finished it. No distortion of lower symmetry was looked for, except any that an order of spins or orbitals brings, so the crystal may be unstable against one.", "The values with spin–orbit coupling rest on a further run, with no atom moved. All the others leave it out. In our tests on ThN and ThTe, the coupling raised the formation energy by 0.01 eV per atom in our DFT code, but by 0.06 and 0.03 in VASP.", "The hull is built from a list of measured and predicted phases of these elements, in the same method. Most of those were relaxed by a learned potential and then loosely by DFT, which in a few left the potential's cell as it was.", "In our tests the cohesive energies of 22 transition metals missed by 0.4 eV per atom on average, and a compound carries its elements' errors in proportion.", "In our tests the cohesive energies of Th to Cm missed by up to 1 eV per atom.", "Without spin–orbit coupling, which lowers free atoms of Tl, Pb, Bi and Po, the cohesive energy is too high.", "A label such as Te1 counts that element's sites, in the structure's order.", "The formation energy is relative to hcp Tl, fcc Au, fcc Th and trigonal Te.", "Our list of phases has no other structure of this formula, so none was compared.", "Thorium has no stable isotope, so this crystal is radioactive.", "The gap in r²SCAN+rVV10 is typically 20 to 30% too narrow, by our tests.", "With spin–orbit coupling a gap in r²SCAN+rVV10 is usually too narrow, so it needn't be nearer the real one than the gap without."], "structure": {"cell": {"a": 4.4, "b": 15.314, "c": 11.403}, "sites": [["Tl", "4c", 0, 0.2401, 0.25], ["Au", "4c", 0, 0.532, 0.25], ["Th", "4a", 0, 0, 0], ["Te", "4c", 0, 0.9169, 0.25], ["Te", "8f", 0, 0.3591, 0.556]], "relaxed_in": "r²SCAN+rVV10", "before_relaxation": {"source": "a calculated one from the Open Quantum Materials Database", "space_group": "Cmcm", "cell": {"a": 4.434, "b": 15.641, "c": 11.486}, "sites": [["Tl", "4c", 0, 0.2377, 0.25], ["Au", "4c", 0, 0.5323, 0.25], ["Th", "4a", 0, 0, 0], ["Te", "4c", 0, 0.9186, 0.25], ["Te", "8f", 0, 0.3617, 0.5543]]}}, "values": {"formation_energy_eV_per_atom": -0.871, "energy_above_hull_meV_per_atom": 0, "cohesive_energy_eV_per_atom": 4.21, "band_gap_eV": 1.33, "gap_is_direct": false, "least_direct_gap_eV": 1.34, "density_g_per_cm3": 8.78, "volume_Å3_per_atom": 32.02, "magnetic_order": "none", "formation_energy_with_spin_orbit_eV_per_atom": -0.842, "band_gap_with_spin_orbit_eV": 1.13, "least_direct_gap_with_spin_orbit_eV": 1.27, "dimensions_of_bonding": 3, "is_polar": false, "nearest_neighbours_Å": {"Au–Te": 2.77, "Th–Te": 3.12, "Tl–Te": 3.47}, "neighbours": {"Tl": "8 Te (4 at 3.47, 2 at 3.49 and 2 at 3.94 Å) and 2 Au at 3.87 Å", "Au": "4 Te (2 at 2.77 and 2 at 2.82 Å) and 4 Th at 3.63 Å [AuTe₄ tetrahedron, angles 103 to 112°]", "Th": "6 Te (2 at 3.12 and 4 at 3.15 Å) and 4 Au at 3.63 Å [ThTe₆ octahedron, angles 85 to 95°]", "Te1": "2 Au at 2.82 Å (103° apart), 2 Th at 3.12 Å and 2 Tl at 3.49 Å", "Te2": "1 Au at 2.77 Å, 2 Th at 3.15 Å and 3 Tl (2 at 3.47 and 1 at 3.94 Å)"}, "lowest_mixture_of_other_formulas": [{"formula": "TlTh2Te6", "space_group": "Immm", "share_of_atoms": 0.5, "formation_energy_eV_per_atom": -1.093, "structure_is_by_analogy": true}, {"formula": "Tl2ThTe3", "space_group": "C2/m", "share_of_atoms": 0.333, "formation_energy_eV_per_atom": -0.927, "structure_is_from": "Alexandria"}, {"formula": "Au", "share_of_atoms": 0.167}], "energy_above_that_mixture_meV_per_atom": -15}, "notes_on_the_results": {"notes": ["Through its 8 Te, Tl shares faces with 2 Tl, edges with 4 Tl, 3 Au and 6 Th, and corners with 4 Au and 4 Th. Through its 4 Te, Au shares edges with 3 Tl and 4 Th, and corners with 4 Tl and 2 Au (Au–Te–Au 103°). Through its 6 Te, Th shares edges with 6 Tl, 4 Au and 2 Th, and corners with 4 Tl and 2 Th (Th–Te–Th 132°).", "The relaxed crystal is itself among the listed phases, one from our own calculations.", "No moments survive from a start with parallel spins.", "The band gap is indirect, from the zone-boundary point k = (0, 1, 0) to the zone-boundary point k = (0.5, 0.5, 0). The least direct gap lies at the zone-boundary point k = (0, 1, 0). Here k is in the reciprocal axes of the conventional cell."], "on_the_method": {"known_error": "On compounds with a large volume per atom in our tests, it missed measured formation enthalpies by 0.06 eV per atom and volumes by 1.7% on average. Its competing phases and elements may have used any of our builds. Put on one zero, their energies agreed within 0.13 meV per atom in nine of ten, but about one magnetic run in fifty ended in another state."}}, "run_times": {"relaxation_and_ground_state": ["The learned potential PET-MAD, first guess at the structure, which DFT may not use (12 atoms): 16 s on 4 vCPUs (AMD EPYC).", "Our DFT code, r²SCAN+rVV10 single point, 2 runs (12 atoms): 15 s (20 k-points) and 43 s (24 k-points, spin-polarised) on 4 vCPUs (Intel Xeon).", "Our DFT code, r²SCAN+rVV10 relaxation (12 atoms, 24 k-points, 7 steps): 51 s on 4 vCPUs (Intel Xeon).", "Our DFT code, r²SCAN+rVV10 relaxation (12 atoms, 120 k-points, 4 steps): 22 s on 16 vCPUs (Intel Xeon).", "Our DFT code, r²SCAN+rVV10 single point with band energies (12 atoms, 24 k-points, bands at 49 k-points): 15 s on 16 vCPUs (Intel Xeon).", "Our DFT code, r²SCAN+rVV10 single point with band energies (12 atoms, 24 k-points, bands at 16 k-points): 26 s on 4 vCPUs (Intel Xeon).", "Our DFT code, r²SCAN+rVV10+SOC single point with band energies, 2 runs (12 atoms, 20 k-points): 9 s (bands at 9 k-points) and 26 s (with a search for the band edges over many further k-points) on 16 vCPUs.", "Together these used 29 vCPU-minutes."]}}